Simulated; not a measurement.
{"formula": "Ca3Ga3SbSi2O14", "space_group": "P321", "property": "Pockels effect", "method": {"name": "r²SCAN perturbation theory for χ⁽²⁾, the Raman tensors, the Born charges and the vibrations at Γ, in a clamped cell at 0 K and at low optical frequency", "program": "The DFT code, with our own scripts for combining those by Veithen, Gonze and Ghosez's formula", "known_error": "The error of these figures isn't known, since our tests against measurement counted no such run."}, "notes": ["The values leave out spin–orbit coupling.", "The remaining notes are on the crystal's structure and ground state.", "The gap in r²SCAN is typically 20 to 30% too narrow, by our tests."], "values": {"largest_r_pm_per_V": null, "largest_n3r_pm_per_V": null, "largest_n3r_over_the_permittivity_along_the_field_pm_per_V": null}, "structure": {"cell": {"a": 8.099, "c": 4.994}, "sites": [["Ca", "3e", 0.4265, 0, 0], ["Ga", "3f", 0.7467, 0, 0.5], ["Sb", "1a", 0, 0, 0], ["Si", "2d", "1/3", "2/3", 0.4512], ["O", "2d", "1/3", "2/3", 0.7712], ["O", "6g", 0.0857, 0.2256, 0.7661], ["O", "6g", 0.156, 0.68, 0.3128]], "relaxed_in": "r²SCAN", "starting_structure": "a calculated one from the Materials Cloud three-dimensional crystals database, as copied in the data set Massive Atomic Diversity"}, "ground_state": {"method": "r²SCAN", "program": "dft", "energy_above_hull_meV_per_atom": 0, "magnetic_order": "none"}, "notes_on_the_results": {"notes": ["This run failed a check, so its figures are only in these notes, as calculated, and aren't given as values. The clamped permittivity, which follows the same vibrations, rests on a polar vibration so soft, at 35 cm⁻¹, that a small error in the forces would change it by more than a fifth. That vibration's kinetic energy is 77% O and 19% Ca.", "The electrons' response keeps r²SCAN's own gap, which is about 4.4 eV on its k-mesh, though a mesh can miss the band edges. The cell is clamped, as above its acoustic resonances, so the part that a piezoelectric strain adds is left out.", "r in pm/V, with its electrons' and its ions' parts in brackets, and x along a and z along c: r₁₁ = +1.46 (+0.45, +1.01), r₄₁ = +0.77 (0.00, +0.77), and symmetry gives the rest.", "The largest coefficient for any polarisation of the light and direction of the field is 1.79 pm/V, for light polarised at θ = 67° from z and φ = 30° from x, and a field along b. The clamped permittivity along that field is 20.6.", "Of that coefficient, taken as positive, the electrons give +0.38 pm/V and the ions +1.41. The ions' largest part comes from the vibration at 73 cm⁻¹ (+1.08 pm/V, with its kinetic energy 75% on Ca and 20% on O).", "The electrons' refractive index n at low frequency is 1.762 for light polarised across c and 1.790 along it. A field E changes the refractive index n by −n³rE/2.", "The product n³r reaches 9.88 pm/V, for about the same light and field as r.", "The ratio of n³r to the clamped permittivity along the field reaches 0.48 pm/V, for about the same light and field as r."]}, "run_times": {"this_property": ["r²SCAN DFPT Raman tensors and χ⁽²⁾ with their ground state (23 atoms, 16 k-points, 45-point k-mesh for the density and further k-points of its own for the field's response): 90 s on 16 vCPUs (AMD EPYC).", "r²SCAN DFPT Γ-point phonons, permittivity and Born charges with their ground state (23 atoms, 36 k-points, further k-points of its own for the field's response): 59 s on 16 vCPUs (AMD EPYC).", "Together these used 40 vCPU-minutes."]}}